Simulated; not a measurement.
{"formula": "V4Fe2Si5", "space_group": "Ibam", "property": "magnetic ground state among collinear orders", "method": {"name": "r²SCAN", "program": "dft", "known_error": "On metals of V to Ni other than oxides and halides in our tests, it told rightly whether a magnet has a net moment or is an antiferromagnet in 82 of 96, made strong magnets' net moments 14% too large on average, and gave moments to 13 of 22 that have no magnetic order."}, "notes": ["The moments are spins alone, and a site's is that within a sphere whose radius is about 0.4 of its atom's shortest bond.", "A label such as V1 counts that element's sites, in the structure's order.", "Moments that are too large can reverse the polarisation's sign, as they do in iron.", "r²SCAN puts the magnetic metals Cr, Fe and Co too low in energy beside many of their compounds, so one that has been made can seem unstable, most of all where that element is among its competing phases.", "In our tests r²SCAN made most magnetic metals' net moments too large, a few by over half. A weak moment can be several times too large, and even a large one may not be real."], "caution": "Some of these results are doubtful; see the notes after them.", "structure": {"cell": {"a": 7.473, "b": 15.376, "c": 4.724}, "sites": [["V", "8j", 0.1103, 0.1401, 0], ["V", "8j", 0.2473, 0.4371, 0], ["Fe", "8g", 0, 0.306, 0.25], ["Si", "4a", 0, 0, 0.25], ["Si", "8j", 0.0833, 0.5681, 0], ["Si", "8j", 0.2056, 0.7843, 0]], "relaxed_in": "r²SCAN", "starting_structure": "a calculated one from the Alexandria database"}, "values": {"magnetic_order": "ferromagnetic", "kind_of_order_is_decided_in_this_method": false, "net_moment_μB_per_formula_unit": 5.01, "magnetisation_T": 0.43, "site_moments_μB": {"V1": 0.6, "Fe": 1.98, "Si3": -0.05}, "spin_polarisation_at_fermi_level_percent": -19, "list_of_orders": [{"order": "parallel spins", "energy_meV_per_magnetic_atom": 0}, {"order": "spins opposed in none of the Fe–Fe pairs at 2.36 Å, none of the Fe–V1 pairs at 2.93 Å, none at 3.25 Å and 1/3 of the V1–V1 pairs at 4.62 Å", "energy_meV_per_magnetic_atom": 3.0}, {"order": "spins opposed in none of the Fe–Fe pairs at 2.36 Å, none of the Fe–V1 pairs at 2.93 Å, half at 3.25 Å and 2/3 of the V1–V1 pairs at 4.62 Å", "energy_meV_per_magnetic_atom": 8.8}, {"order": "spins opposed in all of the Fe–Fe pairs at 2.36 Å (no moment on V)", "energy_meV_per_magnetic_atom": 155}]}, "ground_state": {"method": "r²SCAN", "program": "dft", "energy_above_hull_meV_per_atom": 20}, "notes_on_the_results": {"notes": ["By their coarse meshes of k-points, the list's energies can be several meV off.", "The polarisation is averaged over about 0.1 eV, and is negative since it favours the minority spin.", "The magnetic order is undecided, since the lowest states are too close to rank with confidence. One of them has opposed spins and no net moment, and the values are for another.", "This is the lowest state found from 23 collinear starts. The list's distances and energies, per magnetic atom, are from rougher runs with fewer k-points, on the structure relaxed from parallel spins. With the two compared states relaxed and with the full k-points, the best other state lies 2.8 meV per magnetic atom higher. The list leaves out further states, from +9.6 up. The atoms that count as magnetic here are half of the V and all of the Fe."]}}